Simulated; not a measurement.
{"formula": "V3Ru3Rh2", "space_group": "Pmmm", "property": "electric field gradients and quadrupole couplings", "method": {"name": "r²SCAN", "program": "dft", "known_error": "In our tests on 74 crystals, none a known magnet or with a U, 83 quadrupole couplings lay typically 10% from the measured ones, but small ones can be far off, and in four salts with nearly degenerate d orbitals Fe's Mössbauer splittings were mostly 1.6 to 3 times too large."}, "notes": ["The gradients are for atoms at rest. Vzz is the tensor's principal value of largest size. A coupling is the size of eQVzz/h, for the isotope's tabulated quadrupole moment Q (Stone, IAEA, INDC(NDS)-0833, 2021). A site's number counts its element's sites in the structure's order.", "The gradients are those of the magnetic state, whose order, uneven filling of the orbitals or slight distortion can give a site a gradient or an asymmetry that the structure's symmetry forbids. Where it makes a site's atoms differ, the largest is given. An NQR line leaves out the hyperfine field of that order, which would split it."], "caution": "Some of these results are doubtful; see the notes after them.", "structure": {"cell": {"a": 3.628, "b": 3.813, "c": 7.815}, "sites": [["V", "1a", 0, 0, 0], ["V", "2r", 0, 0.5, 0.2662], ["Ru", "1c", 0, 0, 0.5], ["Ru", "1f", 0.5, 0.5, 0], ["Ru", "1h", 0.5, 0.5, 0.5], ["Rh", "2s", 0.5, 0, 0.2502]], "relaxed_in": "r²SCAN", "starting_structure": "a calculated one from the Alexandria database"}, "values": {"sites": {"V1": {"Vzz_1e21_V_per_m2": -1.16, "asymmetry": 0.68, "Vzz_axis": "along c", "isotope": "51V", "quadrupole_coupling_size_MHz": 1.46, "highest_NQR_line_MHz": 0.298}, "V2": {"Vzz_1e21_V_per_m2": -0.57, "asymmetry": 0.29, "Vzz_axis": "along c", "isotope": "51V", "quadrupole_coupling_size_MHz": 0.711, "highest_NQR_line_MHz": 0.151}, "Ru1": {"Vzz_1e21_V_per_m2": -1.76, "asymmetry": 0.01, "isotope": "101Ru", "quadrupole_coupling_size_MHz": 19.6, "highest_NQR_line_MHz": 5.88}, "Ru2": {"Vzz_1e21_V_per_m2": 7.22, "asymmetry": 0.5, "isotope": "101Ru", "quadrupole_coupling_size_MHz": 80.3, "highest_NQR_line_MHz": 23.1}, "Ru3": {"Vzz_1e21_V_per_m2": -2.73, "asymmetry": 0.46, "isotope": "101Ru", "quadrupole_coupling_size_MHz": 30.3, "highest_NQR_line_MHz": 8.76}, "Rh": {"Vzz_1e21_V_per_m2": -2.66, "asymmetry": 0.57}}}, "ground_state": {"method": "r²SCAN", "program": "dft", "energy_above_hull_meV_per_atom": 95, "magnetic_order": "ferromagnetic", "kind_of_order_is_decided_in_this_method": false}, "notes_on_the_results": {"notes": ["By Löwdin's projections, V1's d orbitals hold 3.80 electrons, and dxy + dx²−y² − (dxz + dyz)/2 − dz² is −0.09, with z along the axis of Vzz; V2's d orbitals hold 3.82 electrons, and dxy + dx²−y² − (dxz + dyz)/2 − dz² is −0.05, with z along the axis of Vzz. These counts move charge from anions to cations, so they compare only between sites with like neighbours, and to about 0.03 electron. A positive imbalance makes Vzz more positive, but uneven p orbitals, which aren't counted, often outweigh it.", "At Ru1, Ru2, Ru3 and Rh, a coarser mesh of k-points may change the gradient by up to a quarter, or by 0.04 × 10²¹ V/m² where it is small.", "The remaining notes are on the crystal's structure and ground state.", "The magnetic order is undecided, since the lowest states are too close to rank with confidence. DFT often gives a metal weak moments that the real one lacks, so this one's may not be real."]}, "run_times": {"this_property": ["r²SCAN single point with electric field gradients, 2 runs (8 atoms, spin-polarised): 74 s (1,716 k-points) and 2.6 min (3,762 k-points) on 16 vCPUs.", "r²SCAN single point (8 atoms, 784 k-points, spin-polarised): 41 s on 16 vCPUs (AMD EPYC).", "Together these used 73 vCPU-minutes."]}}